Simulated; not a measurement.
{"formula": "BiZn2O2(PO4)", "space_group": "Pnma", "property": "band gap under pressure", "method": {"name": "r²SCAN, from cells of slightly less and more volume with the shape and atoms relaxed, at 0 K", "program": "dft", "known_error": "In our tests of r²SCAN on nine mostly stiff crystals without moments, the gap's dE/d ln V was on average 1.0 eV from the measured one and its dE/dP 7 meV per GPa, though a soft crystal's error per GPa can be many times that."}, "notes": ["The slopes leave out spin–orbit coupling, which can change them.", "The remaining notes are on the crystal's structure and ground state.", "With spin–orbit coupling a gap in r²SCAN is usually too narrow, so it needn't be nearer the real one than the gap without."], "caution": "Some of these results are doubtful; see the notes after them.", "values": {"gap_slope_with_pressure_meV_per_GPa": 2.7, "gap_slope_with_log_volume_eV": -0.29, "least_direct_gap_slope_with_log_volume_eV": -0.45, "hydrostatic_bulk_modulus_GPa": 108}, "structure": {"cell": {"a": 11.909, "b": 5.282, "c": 7.805}, "sites": [["Bi", "4c", 0.0994, 0.25, 0.0137], ["Zn", "4c", 0.3983, 0.25, 0.1938], ["Zn", "4c", 0.4083, 0.25, 0.7996], ["P", "4c", 0.1984, 0.25, 0.4744], ["O", "4c", 0.2449, 0.25, 0.2907], ["O", "4c", 0.293, 0.25, 0.6062], ["O", "8d", 0.0057, 0.5027, 0.8277], ["O", "8d", 0.1259, 0.0067, 0.494]], "relaxed_in": "r²SCAN", "starting_structure": "a calculated one from the Materials Project"}, "ground_state": {"method": "r²SCAN", "program": "dft", "energy_above_hull_meV_per_atom": 11, "band_gap_eV": 3.41, "band_gap_with_spin_orbit_eV": 3.08, "magnetic_order": "none"}, "notes_on_the_results": {"notes": ["With 2% less and more volume (steps of 0.02 in ln V), and the shape and atoms relaxed, the pressure changes by +2.27 and −2.05 GPa, which is a bulk modulus of 108 GPa. Each 1% of volume changes a by 0.57%, b by 0.20% and c by 0.22%.", "The r²SCAN gap changes by +5 meV when squeezed and by −7 meV when stretched, so dE/d ln V is −0.29 eV and dE/dP is 2.7 meV per GPa.", "The least direct gap changes by +8 meV when squeezed and by −10 meV when stretched, so its dE/d ln V is −0.45 eV and its dE/dP is 4.1 meV per GPa.", "A slope of under 1 eV in the volume is within the method's error, so even its sign is unsure.", "The remaining notes are on the crystal's structure and ground state.", "The ground state's band edges weren't searched for again with spin–orbit coupling, so its gap with that may be too wide.", "Without spin–orbit coupling, a wide gap in r²SCAN of an oxide of Bi is typically within about 10% of the measured edge of absorption."]}, "run_times": {"this_property": ["r²SCAN relaxation in a fixed cell, 6 runs (40 atoms, 96 k-points): from 39 s (4 steps) to 86 s (5 steps) on 16 vCPUs (AMD EPYC), summing to 5.8 min.", "r²SCAN single point with band energies, 3 runs (40 atoms, 24 k-points, bands at 28 k-points): 13 to 15 s each on 16 vCPUs (AMD EPYC), summing to 43 s.", "Together these used 1.7 vCPU-hours."]}}